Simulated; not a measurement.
{"series": "HfO2 with 1 Mg on cation sites and 1 anion vacancy, in a cell of 32 formula units, as a (001) film", "what_changes": "the strain", "about": "These values are gathered from the members' own records, and the series may have further members that aren't given here. A pair of members is compared in the methods that have both. The methods disagree on it if two put it in opposite orders, each by more than any stated margin, and it's otherwise too close to tell if one is within that margin. Signs are counted likewise. A percentage is null where the mean size is within the margin. Agreement between methods doesn't show that they're right.", "quantities": [{"quantity": "the monoclinic (P2₁/c) phase's energy over that of the polar phase in the film's named orientation, in meV per formula unit", "methods_and_checks": ["DFT, from structures that the learned potential PET-MAD proposed. Each semilocal functional has its own relaxations, and any other method is a single point on those of r²SCAN+rVV10. A film is a bulk cell, strained from its own composition's stress-free polar phase. This phase takes its lowest orientation on that plane in r²SCAN+rVV10, while the polar one that it's set against isn't turned. The other methods mostly keep that orientation, which needn't be their lowest. The nearest checks against measurements follow, for r²SCAN+rVV10. The tetragonal phase's energy over the monoclinic's at 0 K, against the heats of that change in hot HfO2 and ZrO2: 28% too high on 2 values (mark 30%); the change is 98% off. This missed our marks. Whether the dopants with which one lab found a high remanent polarisation (Y, La, Sr, Ba, Nd, Sm and Er) favour polar over monoclinic HfO2, at 6.25%, more than those with a low one (Al, Ga, In, Mg, Co and Ni): 42 of 42 pairs go the right way. This met our marks. The order within either group wasn't tested. Which way HfO2's phases move with more Y, Sr, Ba, Mg or Ce, against experiment: 5 of 6 go the right way. This met our marks. The wrong one is Mg's."], "members": [{"member": "-3%", "r²SCAN+rVV10": -34.7, "r²SCAN": -50.6, "PBEsol": -48.2, "LDA": -36.9, "HSE06": -54.5}, {"member": "-2%", "r²SCAN+rVV10": -34.1, "r²SCAN": -49.5, "PBEsol": -48.0, "LDA": -37.0, "HSE06": -53.6}, {"member": "-1%", "r²SCAN+rVV10": -35.7, "r²SCAN": -50.5, "PBEsol": -49.8, "LDA": -39.4, "HSE06": -54.8}, {"member": "0%", "r²SCAN+rVV10": -38.9, "r²SCAN": -52.9, "PBEsol": -53.3, "LDA": -43.6, "HSE06": -57.6}, {"member": "1%", "r²SCAN+rVV10": -43.1, "r²SCAN": -55.9, "PBEsol": -57.7, "LDA": -49.1, "HSE06": -61.2}, {"member": "2%", "r²SCAN+rVV10": -77.5, "r²SCAN": -93.8, "PBEsol": -91.4, "LDA": -82.1, "HSE06": -93.2}, {"member": "3%", "note": "The polar phase isn't kept in r²SCAN.", "r²SCAN+rVV10": -110.9, "PBEsol": -123.5, "LDA": -117.6, "HSE06": -123.3}], "agreement": {"margin": 2.0, "all methods": {"on_each_member's_sign": {"agree": 7, "disagree": 0}, "on_each_pair's_order": {"agree": 18, "disagree": 0, "too_close_to_tell": 3}}, "PBEsol against r²SCAN+rVV10": {"on_each_member's_sign": {"agree": 7, "disagree": 0}, "on_each_pair's_order": {"agree": 18, "disagree": 0, "too_close_to_tell": 3}, "mean_difference": -13.9, "mean_absolute_difference_as_percent_of_the_mean_size": 25.9, "mean_absolute_difference_in_changes_between_members_as_percent_of_their_mean_size": 2.5}, "LDA against r²SCAN+rVV10": {"on_each_member's_sign": {"agree": 7, "disagree": 0}, "on_each_pair's_order": {"agree": 18, "disagree": 0, "too_close_to_tell": 3}, "mean_difference": -4.4, "mean_absolute_difference_as_percent_of_the_mean_size": 8.2, "mean_absolute_difference_in_changes_between_members_as_percent_of_their_mean_size": 6.4}, "HSE06 against r²SCAN+rVV10": {"on_each_member's_sign": {"agree": 7, "disagree": 0}, "on_each_pair's_order": {"agree": 18, "disagree": 0, "too_close_to_tell": 3}, "mean_difference": -17.6, "mean_absolute_difference_as_percent_of_the_mean_size": 32.9, "mean_absolute_difference_in_changes_between_members_as_percent_of_their_mean_size": 9.5}, "r²SCAN against r²SCAN+rVV10": {"on_each_member's_sign": {"agree": 6, "disagree": 0}, "on_each_pair's_order": {"agree": 12, "disagree": 0, "too_close_to_tell": 3}, "mean_difference": -14.9, "mean_absolute_difference_as_percent_of_the_mean_size": 33.8, "mean_absolute_difference_in_changes_between_members_as_percent_of_their_mean_size": 9.7}}}, {"quantity": "the tetragonal (P4₂/nmc) phase's energy over that of the polar phase in the film's named orientation, in meV per formula unit", "methods_and_checks": ["DFT, from structures that the learned potential PET-MAD proposed. Each semilocal functional has its own relaxations, and any other method is a single point on those of r²SCAN+rVV10. A film is a bulk cell, strained from its own composition's stress-free polar phase. This phase takes its lowest orientation on that plane in r²SCAN+rVV10, while the polar one that it's set against isn't turned. The other methods mostly keep that orientation, which needn't be their lowest. The nearest checks against measurements follow, for r²SCAN+rVV10. The tetragonal phase's energy over the monoclinic's at 0 K, against the heats of that change in hot HfO2 and ZrO2: 28% too high on 2 values (mark 30%); the change is 98% off. This missed our marks. Whether the dopants with which one lab found a high remanent polarisation (Y, La, Sr, Ba, Nd, Sm and Er) favour polar over monoclinic HfO2, at 6.25%, more than those with a low one (Al, Ga, In, Mg, Co and Ni): 42 of 42 pairs go the right way. This met our marks. The order within either group wasn't tested. Which way HfO2's phases move with more Y, Sr, Ba, Mg or Ce, against experiment: 5 of 6 go the right way. This met our marks. The wrong one is Mg's."], "members": [{"member": "-3%", "note": "Its own record lists a doubt. The cell that is listed as tetragonal is so only on average. It has distorted with the cell's own period, and only 52% of the Hf and Zr that could have eight bonds keep them. An undistorted tetragonal phase would lie higher.", "r²SCAN+rVV10": 23.0, "r²SCAN": 23.5, "PBEsol": 17.5, "LDA": 11.7, "HSE06": 10.8}, {"member": "-2%", "note": "Its own record lists a doubt. Of the Hf and Zr that could have eight bonds in the tetragonal cell, fewer keep them in r²SCAN (37%) than in r²SCAN+rVV10 (81%). So that cell has distorted there, and part of the difference between the functionals is one of structure.", "r²SCAN+rVV10": 53.3, "PBEsol": 48.1, "LDA": 41.7, "HSE06": 42.0}, {"member": "-1%", "note": "Its own record lists a doubt. The cell that is listed as tetragonal is so only on average. It has distorted with the cell's own period, and only 29% of the Hf and Zr that could have eight bonds keep them. An undistorted tetragonal phase would lie higher.", "r²SCAN+rVV10": 57.0, "r²SCAN": 57.3, "PBEsol": 50.1, "LDA": 46.4, "HSE06": 50.6}, {"member": "0%", "note": "Its own record lists a doubt. The cell that is listed as tetragonal is so only on average. It has distorted with the cell's own period, and only 18% of the Hf and Zr that could have eight bonds keep them. An undistorted tetragonal phase would lie higher.", "r²SCAN+rVV10": 61.6, "r²SCAN": 60.6, "PBEsol": 55.8, "LDA": 54.8, "HSE06": 56.3}, {"member": "1%", "note": "Its own record lists a doubt. The cell that is listed as tetragonal is so only on average. It has distorted with the cell's own period, and only 15% of the Hf and Zr that could have eight bonds keep them. An undistorted tetragonal phase would lie higher.", "r²SCAN+rVV10": 61.5, "r²SCAN": 59.8, "PBEsol": 56.4, "LDA": 56.9, "HSE06": 57.7}, {"member": "2%", "note": "No value, as the tetragonal phase relaxed to a structure nearer to the monoclinic phase."}, {"member": "3%", "note": "No value, as the tetragonal phase relaxed to a structure nearer to the monoclinic phase."}]}, {"quantity": "the best-oriented polar phase's energy over that of the polar phase in the film's named orientation, in meV per formula unit", "methods_and_checks": ["DFT, from structures that the learned potential PET-MAD proposed. Each semilocal functional has its own relaxations, and any other method is a single point on those of r²SCAN+rVV10. A film is a bulk cell, strained from its own composition's stress-free polar phase. This phase takes its lowest orientation on that plane in r²SCAN+rVV10, while the polar one that it's set against isn't turned. The other methods mostly keep that orientation, which needn't be their lowest. The nearest checks against measurements follow, for r²SCAN+rVV10. The tetragonal phase's energy over the monoclinic's at 0 K, against the heats of that change in hot HfO2 and ZrO2: 28% too high on 2 values (mark 30%); the change is 98% off. This missed our marks. Whether the dopants with which one lab found a high remanent polarisation (Y, La, Sr, Ba, Nd, Sm and Er) favour polar over monoclinic HfO2, at 6.25%, more than those with a low one (Al, Ga, In, Mg, Co and Ni): 42 of 42 pairs go the right way. This met our marks. The order within either group wasn't tested. Which way HfO2's phases move with more Y, Sr, Ba, Mg or Ce, against experiment: 5 of 6 go the right way. This met our marks. The wrong one is Mg's."], "members": [{"member": "-3%", "r²SCAN+rVV10": -63.8, "r²SCAN": -61.4, "PBEsol": -60.4, "LDA": -63.4, "HSE06": -72.1}, {"member": "-2%", "r²SCAN+rVV10": -25.6, "r²SCAN": -24.4, "PBEsol": -24.4, "LDA": -25.7, "HSE06": -35.0}, {"member": "-1%", "r²SCAN+rVV10": 0.0, "r²SCAN": 0.0, "PBEsol": 0.0, "LDA": 0.0, "HSE06": 0.0}, {"member": "0%", "r²SCAN+rVV10": 0.0, "r²SCAN": 0.0, "PBEsol": 0.0, "LDA": 0.0, "HSE06": 0.0}, {"member": "1%", "r²SCAN+rVV10": -5.9, "r²SCAN": -5.8, "PBEsol": -5.5, "LDA": -5.6, "HSE06": -2.8}, {"member": "2%", "r²SCAN+rVV10": -15.5, "r²SCAN": -15.3, "PBEsol": -14.2, "LDA": -14.3, "HSE06": -11.5}, {"member": "3%", "note": "The polar phase isn't kept in r²SCAN.", "r²SCAN+rVV10": -26.4, "PBEsol": -24.0, "LDA": -24.4, "HSE06": -21.8}], "agreement": {"margin": 2.0, "all methods": {"on_each_member's_sign": {"agree": 5, "disagree": 0, "too_close_to_tell": 2}, "on_each_pair's_order": {"agree": 19, "disagree": 0, "too_close_to_tell": 2}}, "PBEsol against r²SCAN+rVV10": {"on_each_member's_sign": {"agree": 5, "disagree": 0, "too_close_to_tell": 2}, "on_each_pair's_order": {"agree": 19, "disagree": 0, "too_close_to_tell": 2}, "mean_difference": 1.24, "mean_absolute_difference_as_percent_of_the_mean_size": 6.3, "mean_absolute_difference_in_changes_between_members_as_percent_of_their_mean_size": 6.0}, "LDA against r²SCAN+rVV10": {"on_each_member's_sign": {"agree": 5, "disagree": 0, "too_close_to_tell": 2}, "on_each_pair's_order": {"agree": 19, "disagree": 0, "too_close_to_tell": 2}, "mean_difference": 0.543, "mean_absolute_difference_as_percent_of_the_mean_size": 2.9, "mean_absolute_difference_in_changes_between_members_as_percent_of_their_mean_size": 3.4}, "HSE06 against r²SCAN+rVV10": {"on_each_member's_sign": {"agree": 5, "disagree": 0, "too_close_to_tell": 2}, "on_each_pair's_order": {"agree": 19, "disagree": 0, "too_close_to_tell": 2}, "mean_difference": -0.857, "mean_absolute_difference_as_percent_of_the_mean_size": 21.4, "mean_absolute_difference_in_changes_between_members_as_percent_of_their_mean_size": 26.4}, "r²SCAN against r²SCAN+rVV10": {"on_each_member's_sign": {"agree": 4, "disagree": 0, "too_close_to_tell": 2}, "on_each_pair's_order": {"agree": 14, "disagree": 0, "too_close_to_tell": 1}, "mean_difference": 0.65, "mean_absolute_difference_as_percent_of_the_mean_size": 3.5, "mean_absolute_difference_in_changes_between_members_as_percent_of_their_mean_size": 3.9}}}, {"quantity": "the polar phase's gap, in eV", "methods_and_checks": ["DFT, from structures that the learned potential PET-MAD proposed. Each semilocal functional has its own relaxations, and any other method is a single point on those of r²SCAN+rVV10. A film is a bulk cell, strained from its own composition's stress-free polar phase. The gap counts a defect's level. The nearest checks against measurements follow. The HSE06 gap, against a film of Hf0.5Zr0.5O2: 6% too high on 1 value (mark 10%). This met our marks."], "members": [{"member": "-3%", "r²SCAN+rVV10": 4.2, "r²SCAN": 4.29, "PBEsol": 3.75, "LDA": 3.7, "HSE06": 5.37}, {"member": "-2%", "r²SCAN+rVV10": 4.21, "r²SCAN": 4.3, "PBEsol": 3.77, "LDA": 3.73, "HSE06": 5.39}, {"member": "-1%", "r²SCAN+rVV10": 4.21, "r²SCAN": 4.29, "PBEsol": 3.78, "LDA": 3.73, "HSE06": 5.38}, {"member": "0%", "r²SCAN+rVV10": 4.19, "r²SCAN": 4.28, "PBEsol": 3.77, "LDA": 3.73, "HSE06": 5.37}, {"member": "1%", "r²SCAN+rVV10": 4.17, "r²SCAN": 4.27, "PBEsol": 3.76, "LDA": 3.71, "HSE06": 5.35}, {"member": "2%", "r²SCAN+rVV10": 4.16, "r²SCAN": 4.27, "PBEsol": 3.76, "LDA": 3.7, "HSE06": 5.35}, {"member": "3%", "note": "The polar phase isn't kept in r²SCAN.", "r²SCAN+rVV10": 4.18, "PBEsol": 3.79, "LDA": 3.68, "HSE06": 5.38}], "agreement": {"margin": 0.03, "all methods": {"on_each_member's_sign": {"agree": 7, "disagree": 0}, "on_each_pair's_order": {"agree": 0, "disagree": 0, "too_close_to_tell": 21}}, "PBEsol against r²SCAN+rVV10": {"on_each_member's_sign": {"agree": 7, "disagree": 0}, "on_each_pair's_order": {"agree": 0, "disagree": 0, "too_close_to_tell": 21}, "mean_difference": -0.42, "mean_absolute_difference_as_percent_of_the_mean_size": 10.0, "mean_absolute_difference_in_changes_between_members_as_percent_of_their_mean_size": null}, "LDA against r²SCAN+rVV10": {"on_each_member's_sign": {"agree": 7, "disagree": 0}, "on_each_pair's_order": {"agree": 0, "disagree": 0, "too_close_to_tell": 21}, "mean_difference": -0.477, "mean_absolute_difference_as_percent_of_the_mean_size": 11.4, "mean_absolute_difference_in_changes_between_members_as_percent_of_their_mean_size": null}, "HSE06 against r²SCAN+rVV10": {"on_each_member's_sign": {"agree": 7, "disagree": 0}, "on_each_pair's_order": {"agree": 2, "disagree": 0, "too_close_to_tell": 19}, "mean_difference": 1.18, "mean_absolute_difference_as_percent_of_the_mean_size": 28.2, "mean_absolute_difference_in_changes_between_members_as_percent_of_their_mean_size": null}, "r²SCAN against r²SCAN+rVV10": {"on_each_member's_sign": {"agree": 6, "disagree": 0}, "on_each_pair's_order": {"agree": 0, "disagree": 0, "too_close_to_tell": 15}, "mean_difference": 0.0933, "mean_absolute_difference_as_percent_of_the_mean_size": 2.2, "mean_absolute_difference_in_changes_between_members_as_percent_of_their_mean_size": null}}}, {"quantity": "the barrier to uniform reversal by the tetragonal structure, in meV per formula unit", "methods_and_checks": ["DFT, from structures that the learned potential PET-MAD proposed. Each semilocal functional has its own relaxations, and any other method is a single point on those of r²SCAN+rVV10. A film is a bulk cell, strained from its own composition's stress-free polar phase. A barrier is its top over the starting state, so it leaves out the larger climb from any lower structure on the way. Barriers have no measured values. The nearest checks against measurements follow, for r²SCAN+rVV10. The steepest slope of a uniform reversal's energy against its polarisation, on the route where it's least, against the coercive fields along c of (111) HfO2 films with Ce, Y or Zr: 7.7 times as large on 5 values (mark 50%). This missed our marks. Films switch by nuclei and moving walls."], "members": [{"member": "-3%", "r²SCAN+rVV10": 74.5, "r²SCAN": 75.5, "PBEsol": 67.3, "LDA": 62.5, "HSE06": 66.2}, {"member": "-2%", "r²SCAN+rVV10": 70.8, "r²SCAN": 71.5, "PBEsol": 64.6, "LDA": 60.7, "HSE06": 63.7}, {"member": "-1%", "r²SCAN+rVV10": 72.5, "r²SCAN": 73.4, "PBEsol": 67.1, "LDA": 63.7, "HSE06": 66.9}, {"member": "0%", "r²SCAN+rVV10": 70.6, "r²SCAN": 70.1, "PBEsol": 67.6, "LDA": 67.0, "HSE06": 64.9}, {"member": "1%", "r²SCAN+rVV10": 67.5, "r²SCAN": 65.9, "PBEsol": 65.5, "LDA": 64.6, "HSE06": 63.4}, {"member": "2%", "note": "No value, for a reason that its own record gives."}, {"member": "3%", "note": "No value, for a reason that its own record gives."}], "agreement": {"margin": 2.0, "all methods": {"on_each_member's_sign": {"agree": 5, "disagree": 0}, "on_each_pair's_order": {"agree": 0, "disagree": 4, "too_close_to_tell": 6}}, "r²SCAN against r²SCAN+rVV10": {"on_each_member's_sign": {"agree": 5, "disagree": 0}, "on_each_pair's_order": {"agree": 6, "disagree": 0, "too_close_to_tell": 4}, "mean_difference": 0.1, "mean_absolute_difference_as_percent_of_the_mean_size": 1.3, "mean_absolute_difference_in_changes_between_members_as_percent_of_their_mean_size": 41.5}, "PBEsol against r²SCAN+rVV10": {"on_each_member's_sign": {"agree": 5, "disagree": 0}, "on_each_pair's_order": {"agree": 2, "disagree": 0, "too_close_to_tell": 8}, "mean_difference": -4.76, "mean_absolute_difference_as_percent_of_the_mean_size": 6.7, "mean_absolute_difference_in_changes_between_members_as_percent_of_their_mean_size": 85.5}, "LDA against r²SCAN+rVV10": {"on_each_member's_sign": {"agree": 5, "disagree": 0}, "on_each_pair's_order": {"agree": 1, "disagree": 3, "too_close_to_tell": 6}, "mean_difference": -7.48, "mean_absolute_difference_as_percent_of_the_mean_size": 10.5, "mean_absolute_difference_in_changes_between_members_as_percent_of_their_mean_size": 155.3}, "HSE06 against r²SCAN+rVV10": {"on_each_member's_sign": {"agree": 5, "disagree": 0}, "on_each_pair's_order": {"agree": 3, "disagree": 0, "too_close_to_tell": 7}, "mean_difference": -6.16, "mean_absolute_difference_as_percent_of_the_mean_size": 8.7, "mean_absolute_difference_in_changes_between_members_as_percent_of_their_mean_size": 62.3}}}, {"quantity": "the barrier to uniform reversal across the cation planes, in meV per formula unit", "methods_and_checks": ["DFT, from structures that the learned potential PET-MAD proposed. Each semilocal functional has its own relaxations, and any other method is a single point on those of r²SCAN+rVV10. A film is a bulk cell, strained from its own composition's stress-free polar phase. A barrier is its top over the starting state, so it leaves out the larger climb from any lower structure on the way. Barriers have no measured values. The nearest checks against measurements follow, for r²SCAN+rVV10. The steepest slope of a uniform reversal's energy against its polarisation, on the route where it's least, against the coercive fields along c of (111) HfO2 films with Ce, Y or Zr: 7.7 times as large on 5 values (mark 50%). This missed our marks. Films switch by nuclei and moving walls."], "members": [{"member": "-3%", "r²SCAN+rVV10": 113.7, "r²SCAN": 123.3, "PBEsol": 112.4, "LDA": 110.9, "HSE06": 125.0}, {"member": "-2%", "note": "Its own record lists a doubt. In LDA the band across the cation planes settled on another way than in r²SCAN+rVV10, so its top (135.5 meV per formula unit) isn't counted as this route's barrier.", "r²SCAN+rVV10": 141.7, "r²SCAN": 151.5, "PBEsol": 139.2, "HSE06": 157.5}, {"member": "-1%", "r²SCAN+rVV10": 160.1, "r²SCAN": 169.3, "PBEsol": 156.2, "LDA": 152.8, "HSE06": 183.2}, {"member": "0%", "r²SCAN+rVV10": 162.1, "r²SCAN": 173.7, "PBEsol": 163.5, "LDA": 161.1, "HSE06": 188.7}, {"member": "1%", "r²SCAN+rVV10": 162.9, "r²SCAN": 177.2, "PBEsol": 163.7, "LDA": 157.5, "HSE06": 192.8}, {"member": "2%", "r²SCAN+rVV10": 164.4, "r²SCAN": 182.3, "PBEsol": 164.6, "LDA": 153.9, "HSE06": 197.6}, {"member": "3%", "note": "The polar phase isn't kept in r²SCAN.", "r²SCAN+rVV10": 169.3, "PBEsol": 168.6, "LDA": 152.2, "HSE06": 206.3}], "agreement": {"margin": 2.0, "all methods": {"on_each_member's_sign": {"agree": 7, "disagree": 0}, "on_each_pair's_order": {"agree": 12, "disagree": 5, "too_close_to_tell": 4}}, "PBEsol against r²SCAN+rVV10": {"on_each_member's_sign": {"agree": 7, "disagree": 0}, "on_each_pair's_order": {"agree": 17, "disagree": 0, "too_close_to_tell": 4}, "mean_difference": -0.857, "mean_absolute_difference_as_percent_of_the_mean_size": 1.0, "mean_absolute_difference_in_changes_between_members_as_percent_of_their_mean_size": 11.2}, "HSE06 against r²SCAN+rVV10": {"on_each_member's_sign": {"agree": 7, "disagree": 0}, "on_each_pair's_order": {"agree": 18, "disagree": 0, "too_close_to_tell": 3}, "mean_difference": 25.3, "mean_absolute_difference_as_percent_of_the_mean_size": 16.5, "mean_absolute_difference_in_changes_between_members_as_percent_of_their_mean_size": 55.2}, "r²SCAN against r²SCAN+rVV10": {"on_each_member's_sign": {"agree": 6, "disagree": 0}, "on_each_pair's_order": {"agree": 12, "disagree": 0, "too_close_to_tell": 3}, "mean_difference": 12.1, "mean_absolute_difference_as_percent_of_the_mean_size": 8.0, "mean_absolute_difference_in_changes_between_members_as_percent_of_their_mean_size": 18.6}, "LDA against r²SCAN+rVV10": {"on_each_member's_sign": {"agree": 6, "disagree": 0}, "on_each_pair's_order": {"agree": 6, "disagree": 3, "too_close_to_tell": 6}, "mean_difference": -7.35, "mean_absolute_difference_as_percent_of_the_mean_size": 4.7, "mean_absolute_difference_in_changes_between_members_as_percent_of_their_mean_size": 36.2}}}, {"quantity": "the barrier on the lowest free path found, in meV per formula unit", "methods_and_checks": ["DFT, from structures that the learned potential PET-MAD proposed. Each semilocal functional has its own relaxations, and any other method is a single point on those of r²SCAN+rVV10. A film is a bulk cell, strained from its own composition's stress-free polar phase. A barrier is its top over the starting state, so it leaves out the larger climb from any lower structure on the way. On a free path the rows of atoms needn't reverse in step, so its barrier depends on the cell's size. The main method is r²SCAN+rVV10. The other methods have only the saddle that is highest in the main one. Barriers have no measured values. The nearest checks against measurements follow, for r²SCAN+rVV10. The steepest slope of a uniform reversal's energy against its polarisation, on the route where it's least, against the coercive fields along c of (111) HfO2 films with Ce, Y or Zr: 7.7 times as large on 5 values (mark 50%). This missed our marks. Films switch by nuclei and moving walls."], "members": [{"member": "-3%", "note": "Its own record lists a doubt. In PET-MAD the free path passes through a structure 52 meV per formula unit below both polar states. The barrier that is given counts from the start, and the climb out of that structure is larger.", "r²SCAN+rVV10": 27.5, "r²SCAN": 27.0, "PBEsol": 25.6, "LDA": 28.8, "HSE06": 29.1}, {"member": "-2%", "note": "Its own record lists a doubt. In PET-MAD the free path passes through a structure 50 meV per formula unit below both polar states. The barrier that is given counts from the start, and the climb out of that structure is larger.", "r²SCAN+rVV10": 30.5, "r²SCAN": 30.0, "PBEsol": 28.3, "LDA": 31.4, "HSE06": 32.2}, {"member": "-1%", "note": "Its own record lists a doubt. In PET-MAD the free path passes through a structure 50 meV per formula unit below both polar states. The barrier that is given counts from the start, and the climb out of that structure is larger.", "r²SCAN+rVV10": 32.3, "r²SCAN": 32.0, "PBEsol": 29.9, "LDA": 32.7, "HSE06": 34.1}, {"member": "0%", "note": "Its own record lists a doubt. In PET-MAD the free path passes through a structure 53 meV per formula unit below both polar states. The barrier that is given counts from the start, and the climb out of that structure is larger.", "r²SCAN+rVV10": 33.5, "r²SCAN": 33.4, "PBEsol": 30.8, "LDA": 33.2, "HSE06": 35.4}, {"member": "1%", "note": "Its own record lists a doubt. In PET-MAD the free path passes through a structure 56 meV per formula unit below both polar states. The barrier that is given counts from the start, and the climb out of that structure is larger.", "r²SCAN+rVV10": 34.4, "r²SCAN": 34.7, "PBEsol": 31.5, "LDA": 33.2}, {"member": "2%", "note": "Its rows are in step at its top. Its own record lists a doubt. In PET-MAD the free path passes through a structure 86 meV per formula unit below both polar states. The barrier that is given counts from the start, and the climb out of that structure is larger.", "r²SCAN+rVV10": 17.4, "r²SCAN": 12.6, "PBEsol": 16.1, "LDA": 23.7, "HSE06": 13.5}, {"member": "3%", "note": "The polar phase isn't kept in r²SCAN. Its rows are in step at its top. Its own record lists a doubt. In PET-MAD the free path passes through a structure 116 meV per formula unit below both polar states. The barrier that is given counts from the start, and the climb out of that structure is larger. The structure found as the free path's top lies no higher than an end of its path in HSE06 (7.7 meV per formula unit), so it's no top there, and isn't given as a barrier.", "r²SCAN+rVV10": 9.8, "PBEsol": 8.3, "LDA": 12.3}]}, {"quantity": "the polarisation that reverses by the tetragonal structure, in μC/cm²", "methods_and_checks": ["DFT, from structures that the learned potential PET-MAD proposed. Each semilocal functional has its own relaxations, and any other method is a single point on those of r²SCAN+rVV10. A film is a bulk cell, strained from its own composition's stress-free polar phase. The nearest checks against measurements follow, for r²SCAN+rVV10. The polarisation by the tetragonal route, against spontaneous ones inferred from Y-doped HfO2 films: 12% off on 3 values (mark 20%). This met our marks. That polarisation, against √3 times the remanent one of (111) HfO2 films with Ce, Y or Zr: 2.1 times as large on 5 values (mark 20%); the changes are 46% off; 2 of 2 go the right way. This missed our marks. A remanent value counts only the part of a film that is polar and switches."], "members": [{"member": "-3%", "r²SCAN+rVV10": 59.0, "r²SCAN": 57.7, "PBEsol": 59.0, "LDA": 60.4}, {"member": "-2%", "r²SCAN+rVV10": 56.0, "r²SCAN": 54.6, "PBEsol": 56.1, "LDA": 57.8}, {"member": "-1%", "r²SCAN+rVV10": 53.1, "r²SCAN": 51.6, "PBEsol": 53.4, "LDA": 55.3}, {"member": "0%", "r²SCAN+rVV10": 50.2, "r²SCAN": 48.4, "PBEsol": 50.6, "LDA": 52.8}, {"member": "1%", "r²SCAN+rVV10": 46.9, "r²SCAN": 44.9, "PBEsol": 47.4, "LDA": 50.1}, {"member": "2%", "r²SCAN+rVV10": 43.0, "r²SCAN": 40.4, "PBEsol": 43.6, "LDA": 47.1}, {"member": "3%", "note": "The polar phase isn't kept in r²SCAN.", "r²SCAN+rVV10": 37.9, "PBEsol": 38.6, "LDA": 43.3}], "agreement": {"margin": 0.3, "all methods": {"on_each_member's_sign": {"agree": 7, "disagree": 0}, "on_each_pair's_order": {"agree": 21, "disagree": 0}}, "PBEsol against r²SCAN+rVV10": {"on_each_member's_sign": {"agree": 7, "disagree": 0}, "on_each_pair's_order": {"agree": 21, "disagree": 0}, "mean_difference": 0.371, "mean_absolute_difference_as_percent_of_the_mean_size": 0.8, "mean_absolute_difference_in_changes_between_members_as_percent_of_their_mean_size": 3.5}, "LDA against r²SCAN+rVV10": {"on_each_member's_sign": {"agree": 7, "disagree": 0}, "on_each_pair's_order": {"agree": 21, "disagree": 0}, "mean_difference": 2.96, "mean_absolute_difference_as_percent_of_the_mean_size": 6.0, "mean_absolute_difference_in_changes_between_members_as_percent_of_their_mean_size": 18.4}, "r²SCAN against r²SCAN+rVV10": {"on_each_member's_sign": {"agree": 6, "disagree": 0}, "on_each_pair's_order": {"agree": 15, "disagree": 0}, "mean_difference": -1.77, "mean_absolute_difference_as_percent_of_the_mean_size": 3.4, "mean_absolute_difference_in_changes_between_members_as_percent_of_their_mean_size": 7.8}}}, {"quantity": "the polarisation that reverses across the cation planes, in μC/cm²", "methods_and_checks": ["DFT, from structures that the learned potential PET-MAD proposed. Each semilocal functional has its own relaxations, and any other method is a single point on those of r²SCAN+rVV10. A film is a bulk cell, strained from its own composition's stress-free polar phase. The nearest checks against measurements follow, for r²SCAN+rVV10. The polarisation by the tetragonal route, against spontaneous ones inferred from Y-doped HfO2 films: 12% off on 3 values (mark 20%). This met our marks. That polarisation, against √3 times the remanent one of (111) HfO2 films with Ce, Y or Zr: 2.1 times as large on 5 values (mark 20%); the changes are 46% off; 2 of 2 go the right way. This missed our marks. A remanent value counts only the part of a film that is polar and switches."], "members": [{"member": "-3%", "r²SCAN+rVV10": 65.3, "r²SCAN": 65.9, "PBEsol": 65.3, "LDA": 66.2}, {"member": "-2%", "r²SCAN+rVV10": 65.7, "r²SCAN": 66.5, "PBEsol": 65.7, "LDA": 66.2}, {"member": "-1%", "r²SCAN+rVV10": 66.2, "r²SCAN": 67.1, "PBEsol": 66.0, "LDA": 66.2}, {"member": "0%", "r²SCAN+rVV10": 66.8, "r²SCAN": 68.0, "PBEsol": 66.5, "LDA": 66.3}, {"member": "1%", "r²SCAN+rVV10": 67.9, "r²SCAN": 69.4, "PBEsol": 67.4, "LDA": 66.7}, {"member": "2%", "r²SCAN+rVV10": 69.7, "r²SCAN": 71.8, "PBEsol": 69.1, "LDA": 67.5}, {"member": "3%", "note": "The polar phase isn't kept in r²SCAN.", "r²SCAN+rVV10": 72.8, "PBEsol": 72.2, "LDA": 69.3}], "agreement": {"margin": 0.3, "all methods": {"on_each_member's_sign": {"agree": 7, "disagree": 0}, "on_each_pair's_order": {"agree": 15, "disagree": 0, "too_close_to_tell": 6}}, "PBEsol against r²SCAN+rVV10": {"on_each_member's_sign": {"agree": 7, "disagree": 0}, "on_each_pair's_order": {"agree": 20, "disagree": 0, "too_close_to_tell": 1}, "mean_difference": -0.314, "mean_absolute_difference_as_percent_of_the_mean_size": 0.5, "mean_absolute_difference_in_changes_between_members_as_percent_of_their_mean_size": 10.2}, "LDA against r²SCAN+rVV10": {"on_each_member's_sign": {"agree": 7, "disagree": 0}, "on_each_pair's_order": {"agree": 15, "disagree": 0, "too_close_to_tell": 6}, "mean_difference": -0.857, "mean_absolute_difference_as_percent_of_the_mean_size": 1.9, "mean_absolute_difference_in_changes_between_members_as_percent_of_their_mean_size": 61.5}, "r²SCAN against r²SCAN+rVV10": {"on_each_member's_sign": {"agree": 6, "disagree": 0}, "on_each_pair's_order": {"agree": 15, "disagree": 0}, "mean_difference": 1.18, "mean_absolute_difference_as_percent_of_the_mean_size": 1.8, "mean_absolute_difference_in_changes_between_members_as_percent_of_their_mean_size": 33.9}}}]}